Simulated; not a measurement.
{"formula": "Li2Ni(PO4)F", "space_group": "Pnma", "property": "magnetic ground state among collinear orders", "method": {"name": "r²SCAN+U (U = 2.4 eV on Ni)", "program": "dft", "known_error": "On oxides and halides with a U in our tests, it told rightly whether a magnet has a net moment or is an antiferromagnet in 158 of 184, missed measured ordered moments by 0.3 μB on average, and gave an order to 10 of 11 that really have none. Its competing phases and elements may have used any of our builds. Put on one zero, their energies agreed within 0.13 meV per atom in nine of ten, but about one magnetic run in fifty ended in another state."}, "notes": ["The moments are spins alone, and a site's is that within a sphere whose radius is about 0.4 of its atom's shortest bond.", "A label such as Ni1 counts that element's sites, in the structure's order.", "In our tests on oxides of divalent Mn or Ni, the gap in r²SCAN with a U was mostly too narrow, by up to 1.8 eV."], "caution": "Some of these results are doubtful; see the notes after them.", "structure": {"cell": {"a": 10.437, "b": 6.281, "c": 10.816}, "sites": [["Li", "4c", 0.0266, 0.25, 0.2273], ["Li", "4c", 0.2717, 0.25, 0.9185], ["Li", "8d", 0.2384, 0.0051, 0.1675], ["Ni", "4a", 0, 0, 0], ["Ni", "4b", 0, 0, 0.5], ["P", "4c", 0.0219, 0.25, 0.7561], ["P", "4c", 0.2435, 0.25, 0.4216], ["O", "4c", 0.1693, 0.25, 0.7573], ["O", "4c", 0.2159, 0.25, 0.2829], ["O", "4c", 0.3898, 0.25, 0.4441], ["O", "4c", 0.4723, 0.25, 0.8791], ["O", "8d", 0.0357, 0.5523, 0.1804], ["O", "8d", 0.1902, 0.0491, 0.4862], ["F", "4c", 0.128, 0.25, 0.0252], ["F", "4c", 0.4521, 0.25, 0.1173]], "relaxed_in": "r²SCAN+U (U = 2.4 eV on Ni)", "starting_structure": "a calculated one from the Materials Project"}, "values": {"magnetic_order": "ferrimagnetic", "kind_of_order_is_decided_in_this_method": true, "net_moment_μB_per_formula_unit": 0.0, "site_moments_μB": {"Ni1": 1.72, "Ni2": -1.72, "O3": 0.05, "O4": -0.05, "F1": 0.06, "F2": -0.06}, "list_of_orders": [{"order": "the ground state's order (spins opposed in none of the Ni1–Ni1 pairs at 3.14 Å, all of the Ni1–Ni2 pairs at 5.22 Å and all at 5.41 Å)", "energy_meV_per_magnetic_atom": -5.6}, {"order": "spins opposed in none of the Ni1–Ni1 pairs at 3.14 Å, half of the Ni1–Ni2 pairs at 5.22 Å and all at 5.41 Å", "energy_meV_per_magnetic_atom": -4.5}, {"order": "spins opposed in all of the Ni1–Ni1 pairs at 3.14 Å, none of the Ni1–Ni2 pairs at 5.22 Å and none at 5.41 Å", "energy_meV_per_magnetic_atom": -4.4}, {"order": "parallel spins", "energy_meV_per_magnetic_atom": 0}]}, "ground_state": {"method": "r²SCAN+U", "program": "dft", "energy_above_hull_meV_per_atom": 0}, "notes_on_the_results": {"notes": ["By their coarse meshes of k-points, the list's energies can be several meV off.", "Learned potentials relaxed some other structures of this formula and put them higher, and DFT didn't calculate them, so one may still be lower.", "Its opposed Ni moments are equal, as in an antiferromagnet, and it counts as ferrimagnetic only because no symmetry relates their sites. Spins are parallel out to 3.14 Å, and opposed in all of the Ni1–Ni2 pairs at 5.22 Å and in all at 5.41 Å.", "This is the lowest state found from 51 collinear starts. The list's distances and energies, per Ni, are from rougher runs with fewer k-points, on the structure relaxed from parallel spins. With the full k-points, and relaxed only where that promised a gain, this state lies 5.6 meV per Ni below parallel spins. Relaxing this order promised next to no gain, so its structure is the one to which the parallel start relaxed. The list leaves out further states, from −4.0 up."]}}